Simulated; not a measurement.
{"formula": "FeBO3", "space_group": "R-3c", "property": "magnetic order and moments", "units": {"net spin moment": "μB per formula unit", "spin moment of Fe": "μB"}, "notes": ["An atom's calculated moment is the spin within a sphere whose radius is about 0.4 of its shortest bond. That isn't what is measured: in an ionic crystal it leaves out part of the ion's spin, a tenth in one test. So no difference from a measured moment is worked out.", "The measured volume is a single paper's, mostly at room temperature, and other papers' can differ from it by 1 or 2%.", "A ground state's magnetic order is among collinear orders.", "A ground state's net spin moment is of the spins alone.", "A ground state's spin moment of Fe is of the spin within an atomic sphere.", "A hybrid's magnetic order is among a few collinear orders from r²SCAN's search.", "The starting structure is a measured one from the Crystallography Open Database, with 10 atoms in the primitive cell.", "The ground states with a U are in r²SCAN+U (U = 2.5 eV on Fe) and PBE+U (U = 3.5 eV on Fe).", "Each ground state has the lowest of a few collinear magnetic orders, which needn't be the real crystal's.", "A method without structure_from relaxed the crystal itself. Its time sums all of its runs on this crystal, with any search of magnetic orders. A method with structure_from starts from that ground state, whose runs its time leaves out, and so does one with relaxed_again_from, which then relaxes the crystal by its own method. Runs on elements and free atoms, which many crystals share, are mostly left out too. Machines differ, so like runs' times can differ severalfold. K-points are counted before symmetry."], "caution": "Some of these results are doubtful; see the notes after them.", "calculated": {"the local density approximation": [{"method": "LDA", "program": "our DFT code", "notes": ["The ground state's runs didn't search the filling of the open d or f shell, so a state of lower energy, perhaps with a gap, may have been missed."], "values": {"magnetic order": "ferromagnetic", "net spin moment": 1.0, "spin moment of Fe": 0.78}, "vCPU_hours": 1.1, "longest_run": "Our DFT code, LDA single point (10 atoms, 11×11×11 k-mesh, spin-polarised): 40 s on 4 vCPUs (Intel Xeon)"}], "GGAs": [{"method": "AM05", "program": "VASP 6.6.1", "qualified_as": {"magnetic order": "undecided", "net spin moment": "in its own antiferromagnetic order"}, "values": {"magnetic order": "antiferromagnetic", "net spin moment": 0.0, "spin moment of Fe": 3.63}}, {"method": "BLYP", "program": "our DFT code", "qualified_as": {"net spin moment": "in its own antiferromagnetic order"}, "values": {"magnetic order": "antiferromagnetic", "net spin moment": 0.0, "spin moment of Fe": 3.72}, "vCPU_hours": 0.24, "longest_run": "Our DFT code, BLYP single point (10 atoms, 11×11×11 k-mesh, spin-polarised): 21 s on 4 vCPUs (Intel Xeon)"}, {"method": "PBE", "program": "VASP 6.6.1", "qualified_as": {"net spin moment": "in its own antiferromagnetic order"}, "values": {"magnetic order": "antiferromagnetic", "net spin moment": 0.0, "spin moment of Fe": 3.72}}, {"method": "PBE", "program": "our DFT code", "qualified_as": {"net spin moment": "in its own antiferromagnetic order"}, "values": {"magnetic order": "antiferromagnetic", "net spin moment": 0.0, "spin moment of Fe": 3.72}, "vCPU_hours": 0.3, "longest_run": "Our DFT code, PBE single point (10 atoms, 11×11×11 k-mesh, spin-polarised): 57 s on 4 vCPUs (Intel Xeon)"}, {"method": "PBEsol", "program": "our DFT code", "qualified_as": {"magnetic order": "undecided", "net spin moment": "in its own antiferromagnetic order"}, "values": {"magnetic order": "antiferromagnetic", "net spin moment": 0.0, "spin moment of Fe": 3.62}, "vCPU_hours": 0.48, "longest_run": "Our DFT code, PBEsol single point (10 atoms, 11×11×11 k-mesh, spin-polarised): 60 s on 4 vCPUs (Intel Xeon)"}, {"method": "PBEsol", "program": "VASP 6.6.1", "qualified_as": {"magnetic order": "undecided", "net spin moment": "in its own antiferromagnetic order"}, "values": {"magnetic order": "antiferromagnetic", "net spin moment": 0.0, "spin moment of Fe": 3.62}}, {"method": "revPBE", "program": "our DFT code", "qualified_as": {"net spin moment": "in its own antiferromagnetic order"}, "values": {"magnetic order": "antiferromagnetic", "net spin moment": 0.0, "spin moment of Fe": 3.77}, "vCPU_hours": 0.22, "longest_run": "Our DFT code, revPBE single point (10 atoms, 11×11×11 k-mesh, spin-polarised): 24 s on 4 vCPUs (AMD EPYC)"}, {"method": "RPBE", "program": "our DFT code", "qualified_as": {"net spin moment": "in its own antiferromagnetic order"}, "values": {"magnetic order": "antiferromagnetic", "net spin moment": 0.0, "spin moment of Fe": 3.79}, "vCPU_hours": 0.22, "longest_run": "Our DFT code, RPBE single point (10 atoms, 1,024 k-points, spin-polarised): 16 s on 4 vCPUs (Intel Xeon)"}], "GGAs with dispersion forces": [{"method": "BEEF-vdW", "program": "VASP 6.6.1", "qualified_as": {"net spin moment": "in its own antiferromagnetic order"}, "values": {"magnetic order": "antiferromagnetic", "net spin moment": 0.0, "spin moment of Fe": 3.8}}, {"method": "optB86b-vdW", "program": "VASP 6.6.1", "qualified_as": {"net spin moment": "in its own antiferromagnetic order"}, "values": {"magnetic order": "antiferromagnetic", "net spin moment": 0.0, "spin moment of Fe": 3.68}}, {"method": "optB88-vdW", "program": "VASP 6.6.1", "qualified_as": {"net spin moment": "in its own antiferromagnetic order"}, "values": {"magnetic order": "antiferromagnetic", "net spin moment": 0.0, "spin moment of Fe": 3.69}}, {"method": "PBE+D3", "program": "our DFT code", "qualified_as": {"net spin moment": "in its own antiferromagnetic order"}, "caution": "Some of these results are doubtful; see the notes after them.", "values": {"magnetic order": "antiferromagnetic", "net spin moment": 0.0, "spin moment of Fe": 3.72}, "vCPU_hours": 0.21, "longest_run": "Our DFT code, PBE+D3 single point (10 atoms, 11×11×11 k-mesh, spin-polarised): 21 s on 4 vCPUs (Intel Xeon)"}, {"method": "rev-vdW-DF2", "program": "VASP 6.6.1", "qualified_as": {"net spin moment": "in its own antiferromagnetic order"}, "values": {"magnetic order": "antiferromagnetic", "net spin moment": 0.0, "spin moment of Fe": 3.67}}, {"method": "revPBE+D3", "program": "our DFT code", "qualified_as": {"net spin moment": "in its own antiferromagnetic order"}, "caution": "Some of these results are doubtful; see the notes after them.", "values": {"magnetic order": "antiferromagnetic", "net spin moment": 0.0, "spin moment of Fe": 3.75}, "vCPU_hours": 0.21, "longest_run": "Our DFT code, revPBE+D3 single point (10 atoms, 11×11×11 k-mesh, spin-polarised): 16 s on 4 vCPUs (AMD EPYC)"}, {"method": "rVV10", "program": "VASP 6.6.1", "qualified_as": {"magnetic order": "undecided", "net spin moment": "in its own antiferromagnetic order"}, "values": {"magnetic order": "antiferromagnetic", "net spin moment": 0.0, "spin moment of Fe": 3.67}}, {"method": "vdW-DF-cx", "program": "VASP 6.6.1", "qualified_as": {"net spin moment": "in its own antiferromagnetic order"}, "values": {"magnetic order": "antiferromagnetic", "net spin moment": 0.0, "spin moment of Fe": 3.67}}, {"method": "vdW-DF2", "program": "VASP 6.6.1", "qualified_as": {"net spin moment": "in its own antiferromagnetic order"}, "values": {"magnetic order": "antiferromagnetic", "net spin moment": 0.0, "spin moment of Fe": 3.71}}, {"method": "vdW-DF3-opt2", "program": "VASP 6.6.1", "qualified_as": {"magnetic order": "undecided", "net spin moment": "in its own antiferromagnetic order"}, "values": {"magnetic order": "antiferromagnetic", "net spin moment": 0.0, "spin moment of Fe": 3.65}}], "meta-GGAs": [{"method": "LAK", "program": "VASP 6.6.1", "qualified_as": {"net spin moment": "in its own antiferromagnetic order"}, "values": {"magnetic order": "antiferromagnetic", "net spin moment": 0.0, "spin moment of Fe": 4.03}}, {"method": "revTPSS", "program": "VASP 6.6.1", "qualified_as": {"net spin moment": "in its own antiferromagnetic order"}, "values": {"magnetic order": "antiferromagnetic", "net spin moment": 0.0, "spin moment of Fe": 3.79}}, {"method": "r²SCAN", "program": "our DFT code", "qualified_as": {"net spin moment": "in its own antiferromagnetic order"}, "values": {"magnetic order": "antiferromagnetic", "net spin moment": 0.0, "spin moment of Fe": 3.94}, "vCPU_hours": 0.26, "longest_run": "Our DFT code, r²SCAN single point (10 atoms, 448 k-points, spin-polarised): 36 s on 4 vCPUs (Intel Xeon)"}, {"method": "r²SCAN", "program": "VASP 6.6.1", "qualified_as": {"net spin moment": "in its own antiferromagnetic order"}, "values": {"magnetic order": "antiferromagnetic", "net spin moment": 0.0, "spin moment of Fe": 3.94}}, {"method": "r²SCAN", "program": "ABINIT 10.8.3", "qualified_as": {"net spin moment": "in its own antiferromagnetic order"}, "values": {"magnetic order": "antiferromagnetic", "net spin moment": 0.0, "spin moment of Fe": 3.94}}, {"method": "r²SCAN+D3", "program": "our DFT code", "qualified_as": {"net spin moment": "in its own antiferromagnetic order"}, "caution": "Some of these results are doubtful; see the notes after them.", "values": {"magnetic order": "antiferromagnetic", "net spin moment": 0.0, "spin moment of Fe": 3.96}, "vCPU_hours": 0.29, "longest_run": "Our DFT code, r²SCAN+D3 single point (10 atoms, 100 k-points, spin-polarised): 22 s on 4 vCPUs (Intel Xeon)"}, {"method": "r²SCAN+D4", "program": "our DFT code", "qualified_as": {"net spin moment": "in its own antiferromagnetic order"}, "values": {"magnetic order": "antiferromagnetic", "net spin moment": 0.0, "spin moment of Fe": 3.94}, "vCPU_hours": 0.31, "longest_run": "Our DFT code, r²SCAN+D4 single point (10 atoms, 162 k-points, spin-polarised, light settings): 18 s on 4 vCPUs (Intel Xeon)"}, {"method": "r²SCAN+rVV10", "program": "our DFT code", "qualified_as": {"net spin moment": "in its own antiferromagnetic order"}, "values": {"magnetic order": "antiferromagnetic", "net spin moment": 0.0, "spin moment of Fe": 3.93}, "vCPU_hours": 0.37, "longest_run": "Our DFT code, r²SCAN+rVV10 single point (10 atoms, 448 k-points, spin-polarised): 31 s on 4 vCPUs (Intel Xeon)"}], "functionals with a Hubbard U": [{"method": "PBE+U", "program": "our DFT code", "qualified_as": {"net spin moment": "in its own antiferromagnetic order"}, "values": {"magnetic order": "antiferromagnetic", "net spin moment": 0.0, "spin moment of Fe": 3.96}, "vCPU_hours": 0.22, "longest_run": "Our DFT code, PBE+U single point (10 atoms, 100 k-points, spin-polarised): 21 s on 4 vCPUs (Intel Xeon)"}, {"method": "r²SCAN+U", "program": "our DFT code", "qualified_as": {"net spin moment": "in its own antiferromagnetic order"}, "values": {"magnetic order": "antiferromagnetic", "net spin moment": 0.0, "spin moment of Fe": 4.05}, "vCPU_hours": 0.18, "longest_run": "Our DFT code, r²SCAN+U single point (20 atoms, 64 k-points, spin-polarised, light settings): 13 s on 4 vCPUs (Intel Xeon)"}, {"method": "PBEsol with its own U and V", "program": "our DFT code", "structure_from": "r²SCAN+U", "calculation": "linear response for U and V", "magnetic_order_of_its_ground_state": "antiferromagnetic", "values": {"spin moment of Fe": 3.99}, "vCPU_hours": 0.29, "longest_run": "Our DFT code, PBEsol+U+V self-consistent Hubbard parameters by DFPT with ground states and bands (10 atoms, 3×3×3 k-mesh, 9-point q-mesh, spin-polarised): 65 s on 16 vCPUs (AMD EPYC)"}, {"method": "r²SCAN with its own U and V", "program": "our DFT code", "structure_from": "r²SCAN+U", "calculation": "linear response for U and V in r²SCAN", "magnetic_order_of_its_ground_state": "antiferromagnetic", "values": {"spin moment of Fe": 4.11}, "vCPU_hours": 3.9, "longest_run": "Our DFT code, r²SCAN+U+V self-consistent Hubbard parameters by finite-difference linear response in the cell and a supercell, with ground states and bands (80 atoms, 2×2×2 k-mesh, spin-polarised): 7.3 min on 32 vCPUs (AMD EPYC)"}], "hybrid functionals": [{"method": "B3LYP", "program": "our DFT code", "qualified_as": {"net spin moment": "in its own antiferromagnetic order"}, "values": {"magnetic order": "antiferromagnetic", "net spin moment": 0.0, "spin moment of Fe": 4.04}, "vCPU_hours": 0.97, "longest_run": "Our DFT code, r²SCAN single point (10 atoms, 448 k-points, spin-polarised): 36 s on 4 vCPUs (Intel Xeon)"}, {"method": "HSE06", "program": "our DFT code", "qualified_as": {"net spin moment": "in its own antiferromagnetic order"}, "values": {"magnetic order": "antiferromagnetic", "net spin moment": 0.0, "spin moment of Fe": 4.1}, "vCPU_hours": 0.9, "longest_run": "Our DFT code, r²SCAN single point (10 atoms, 448 k-points, spin-polarised): 36 s on 4 vCPUs (Intel Xeon)"}, {"method": "HSE06+D3", "program": "our DFT code", "qualified_as": {"net spin moment": "in its own antiferromagnetic order"}, "caution": "Some of these results are doubtful; see the notes after them.", "values": {"magnetic order": "antiferromagnetic", "net spin moment": 0.0, "spin moment of Fe": 4.09}, "vCPU_hours": 1.1, "longest_run": "Our DFT code, r²SCAN+rVV10 single point (10 atoms, 448 k-points, spin-polarised): 31 s on 4 vCPUs (Intel Xeon)"}, {"method": "HSEsol", "program": "our DFT code", "qualified_as": {"net spin moment": "in its own antiferromagnetic order"}, "values": {"magnetic order": "antiferromagnetic", "net spin moment": 0.0, "spin moment of Fe": 4.07}, "vCPU_hours": 1.6, "longest_run": "Our DFT code, HSEsol relaxation (10 atoms, 4×4×4 k-mesh, spin-polarised, 5 steps): 79 s on 16 vCPUs (AMD EPYC)"}, {"method": "PBE0", "program": "our DFT code", "qualified_as": {"net spin moment": "in its own antiferromagnetic order"}, "values": {"magnetic order": "antiferromagnetic", "net spin moment": 0.0, "spin moment of Fe": 4.1}, "vCPU_hours": 0.96, "longest_run": "Our DFT code, r²SCAN single point (10 atoms, 448 k-points, spin-polarised): 36 s on 4 vCPUs (Intel Xeon)"}, {"method": "r²SCAN0", "program": "our DFT code", "qualified_as": {"net spin moment": "in its own antiferromagnetic order"}, "values": {"magnetic order": "antiferromagnetic", "net spin moment": 0.0, "spin moment of Fe": 4.17}, "vCPU_hours": 1.1, "longest_run": "Our DFT code, r²SCAN0 relaxation (10 atoms, 4×4×4 k-mesh, spin-polarised, 6 steps): 44 s on 16 vCPUs (AMD EPYC)"}, {"method": "r²SCANh", "program": "our DFT code", "qualified_as": {"net spin moment": "in its own antiferromagnetic order"}, "values": {"magnetic order": "antiferromagnetic", "net spin moment": 0.0, "spin moment of Fe": 4.05}, "vCPU_hours": 1.1, "longest_run": "Our DFT code, r²SCANh relaxation (10 atoms, 4×4×4 k-mesh, spin-polarised, 6 steps): 38 s on 16 vCPUs (AMD EPYC)"}]}, "without_a_value": [{"methods": ["SCAN in VASP"], "why": "Our set-up doesn't run it."}, {"methods": ["r²SCAN-L in VASP"], "why": "Our set-up doesn't run it."}, {"methods": ["OFR2 in VASP"], "why": "Our set-up doesn't run it."}], "notes_on_the_results": {"notes_on_several_methods": [{"methods": ["PBE+D3", "revPBE+D3", "r²SCAN+D3", "HSE06+D3"], "note": "D3's coefficients change steeply with this crystal's size, which may have given it a false cell, energy, modulus or magnetic order."}]}}